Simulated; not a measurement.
{"reaction": "GeMe3(acac) → GeMe3 + acac", "what": "Loss of acac from (acetylacetonato)trimethylgermane as a radical, in the gas", "ligands": {"Me": "methyl", "acac": "acetylacetonato"}, "about": "Each species is calculated as one uncharged molecule in vacuum, in its lowest form found, whatever its form in a real solid, liquid or vapour. Molecules are chosen to fill series, and some have never been made.", "series": ["Loss of acac from MMe3(acac) as a radical, in the gas", "Loss of X from GeMe3X as a radical, in the gas"], "method": {"program": "The DFT code, in Gaussian basis sets, with all electrons and scalar relativity (X2C).", "structures": "Shapes, conformers and spins were searched with the learned potential OrbMol-v2. The lowest few of each spin were then relaxed in PBE0-D3(BJ), which also gave the harmonic vibrations. That used x2c-TZVPPall on C and H, and the energies' basis on other atoms.", "energies": "Single points on those structures, each with a search for lower electronic states, in x2c-TZVPPall (quadruple zeta from K on) with added diffuse functions, and with no counterpoise correction. Open shells are unrestricted, and so is a singlet where that lowers it. Each species has the spin that is lowest in ωB97M-V, which is the main method. ωB97M(2) is a double hybrid.", "CCSD(T)": "On restricted Hartree–Fock orbitals, in x2c-TZVPPall, plus MP2's change on going to x2c-QZVPPall with added diffuse functions. Hf to Hg instead have cc-pwCVTZ-PP and cc-pwCVQZ-PP, with core potentials. The valence is correlated, with any shells just under it, and the rest is frozen. It isn't extrapolated to a complete basis.", "thermal_terms": "An ideal gas at 1 bar, of rigid rotors with PBE0-D3(BJ)'s unscaled harmonic vibrations. The entropy of modes under about 100 cm⁻¹ is damped by Grimme's formula. Only one conformer counts, so entropies and free energies of floppy molecules are rough. All the methods share these terms, and the spin–orbit shift.", "charges_and_bond_orders": "Intrinsic charges and spin populations come from the DFT code's own form of intrinsic atomic orbitals, and bond orders are Wiberg–Mayer indices in similar orbitals.", "spin_orbit_coupling": "Only degenerate radicals' first-order lowering is counted, from their PBE0 orbitals, or for a free atom from the DFT code's built-in PBE atom."}, "check_against_measurements": "This reaction counts as unchecked, as the check had too few cases like it. On 36 measured main-group bond enthalpies (nearly all to H, halogens or alkyls, and none of them to Ga or In), ωB97M-V is off by a mean of 10 kJ/mol (3.1%), and passes the marks that were set beforehand.", "check_of_the_search": "Of 139 random reactions that were searched again, with 2.5 times the effort and other random starts, 0 of 263 species and 2 of 32 saddles came out over 4 kJ/mol lower. The largest fall in a barrier was 41 kJ/mol (13%). The reaction enthalpies moved by a mean of 0.1 kJ/mol (0.04%). That leaves out 1 whose repeat hadn't ended.", "products_less_reactants": {"enthalpy_at_298_K_kJ_per_mol": {"ωB97M-V": 326.1, "PBE0-D3(BJ)": 312.6, "r²SCAN-D4": 308.8, "ωB97M(2)": 333.2, "CCSD(T)": 329.2}, "agreement": "The 5 values agree on its sign. They span 24 kJ/mol, or 7% of ωB97M-V's.", "its_parts_kJ_per_mol": {"ωB97M-V electronic energy": 338.6, "spin–orbit shift": 0.0, "PBE0-D3(BJ) zero-point energy": -14.0, "heating to 298 K": 1.5}, "PBE0-D3(BJ)_entropy_at_298_K_J_per_mol_K": 195, "ωB97M-V_Gibbs_energy_at_1_bar_kJ_per_mol": {"298 K": 268, "500 K": 227, "700 K": 186}, "D3(BJ)_dispersion's_part_of_PBE0's_value_kJ_per_mol": 17.8}, "the_broken_bond_in_PBE0-D3(BJ)": {"ligand": "acac", "binds": "by 1 of its 2 possible donor atoms", "distances_Å": {"Ge–O": [1.851, 2.736]}, "sum_of_those_bonds'_orders": 0.68, "relaxed_force_constant_N_per_m": 233, "ligand's_intrinsic_charge_e": -0.51, "ligand's_Bader_charge_e": -0.73, "electronic_energy_to_part_the_unrelaxed_fragments_kJ_per_mol": 399, "their_relaxation_afterwards_kJ_per_mol": {"the rest": -12, "the ligand": -63}}, "ceilings_on_the_rate": {"method": "A rough ceiling, as no path was searched: the equilibrium constant, times the rate at which the two products would rejoin if every collision of hard spheres 5 Å across did so, and at most kT/h. A barrier to rejoining, a change of spin or the need to line up makes the real rate lower, perhaps by powers of ten. It's the forward rate alone, in the high-pressure limit, so a small molecule at a reactor's pressure can be far slower, and a surface far faster. The rates aren't checked against measurements, and an error of 10 kJ/mol changes one 8-fold at 300 °C. The methods share their entropies, whose error can be tenfold too, and isn't in the spread.", "200 °C": {"log10_of_the_rate_per_s": {"ωB97M-V": -15.9, "PBE0-D3(BJ)": -14.4, "r²SCAN-D4": -14.0, "ωB97M(2)": -16.7, "CCSD(T)": -16.2}, "spread_across_methods_in_powers_of_ten": 2.7, "in_ωB97M-V": {"set_by": "the products' parting", "ΔH_kJ_per_mol": 325, "log10_of_the_prefactor_of_exp(−ΔH/RT)_per_s": 20.0}}, "300 °C": {"log10_of_the_rate_per_s": {"ωB97M-V": -9.6, "PBE0-D3(BJ)": -8.4, "r²SCAN-D4": -8.0, "ωB97M(2)": -10.3, "CCSD(T)": -9.9}, "spread_across_methods_in_powers_of_ten": 2.2, "in_ωB97M-V": {"set_by": "the products' parting", "ΔH_kJ_per_mol": 324, "log10_of_the_prefactor_of_exp(−ΔH/RT)_per_s": 19.9}}, "400 °C": {"log10_of_the_rate_per_s": {"ωB97M-V": -5.2, "PBE0-D3(BJ)": -4.1, "r²SCAN-D4": -3.9, "ωB97M(2)": -5.7, "CCSD(T)": -5.4}, "spread_across_methods_in_powers_of_ten": 1.9, "in_ωB97M-V": {"set_by": "the products' parting", "ΔH_kJ_per_mol": 323, "log10_of_the_prefactor_of_exp(−ΔH/RT)_per_s": 19.8}}}, "species": [{"species": "GeMe3(acac)", "name": "(acetylacetonato)trimethylgermane", "formula": "C8H16GeO2", "spin": "singlet", "starts_relaxed": {"by the learned potential": 40, "by DFT, until clearly higher": 3}, "in_PBE0-D3(BJ)": {"bonds_to_the_centre": [{"ligand": "Me", "count": 2, "distances_Å": {"Ge–C": 1.932}, "bond_order": 0.91, "relaxed_force_constant_N_per_m": 271, "ligand's_intrinsic_charge_e": -0.22}, {"ligand": "Me", "count": 1, "distances_Å": {"Ge–C": 1.949}, "bond_order": 0.88, "relaxed_force_constant_N_per_m": 255, "ligand's_intrinsic_charge_e": -0.27}, {"ligand": "acac", "count": 1, "binds": "by 1 of its 2 possible donor atoms", "distances_Å": {"Ge–O": [1.851, 2.736]}, "sum_of_those_bonds'_orders": 0.68, "relaxed_force_constant_N_per_m": 233, "ligand's_intrinsic_charge_e": -0.51}], "angles_degrees": {"C–Ge–C": [109, 120], "C–Ge–O": [96, 109, 110]}, "centre's_charge_e": {"intrinsic": 1.23, "Bader": 1.83}, "dipole_moment_D": 1.61, "highest_filled_level_eV": -6.65, "orbital_gap_eV": 5.7, "zero_point_energy_kJ_per_mol": 584.7, "entropy_at_298_K_J_per_mol_K": 532, "strongest_harmonic_infrared_bands_[cm⁻¹,km/mol]": [[1270, 159], [1444, 78], [1456, 105], [1611, 508], [1742, 351]], "atoms_Å": "Ge 0.000 0.000 0.000; C 1.366 0.408 1.304; H 2.340 0.253 0.840; H 1.272 -0.258 2.162; H 1.297 1.446 1.618; C -1.588 1.104 -0.122; H -1.757 1.377 -1.164; H -1.458 2.017 0.455; H -2.454 0.550 0.242; C -0.521 -1.869 0.187; H -0.990 -2.030 1.160; H 0.355 -2.514 0.112; H -1.230 -2.150 -0.592; C 0.884 4.282 -2.193; C 0.817 2.827 -1.804; O 0.907 2.504 -0.624; C 0.666 1.885 -2.883; C 0.700 0.527 -2.770; C 0.697 -0.334 -3.994; O 0.776 -0.177 -1.671; H 1.012 4.896 -1.305; H 1.713 4.453 -2.883; H -0.031 4.574 -2.715; H 0.606 2.286 -3.886; H 0.682 0.253 -4.910; H 1.584 -0.971 -3.986; H -0.171 -0.997 -3.972"}}, {"species": "GeMe3", "name": "trimethylgermanium", "formula": "C3H9Ge", "spin": "doublet", "⟨S²⟩_in_ωB97M-V": 0.751, "starts_relaxed": {"by the learned potential": 16, "by DFT, until clearly higher": 1}, "in_PBE0-D3(BJ)": {"bonds_to_the_centre": [{"ligand": "Me", "count": 3, "distances_Å": {"Ge–C": 1.962}, "bond_order": 0.94, "relaxed_force_constant_N_per_m": 238, "ligand's_intrinsic_charge_e": -0.24}], "angles_degrees": {"C–Ge–C": [110]}, "centre's_charge_e": {"intrinsic": 0.71, "Bader": 1.12}, "centre's_intrinsic_spin_population": 0.85, "dipole_moment_D": 0.63, "highest_filled_level_eV": -5.24, "orbital_gap_eV": 3.33, "zero_point_energy_kJ_per_mol": 285.1, "entropy_at_298_K_J_per_mol_K": 354, "strongest_harmonic_infrared_bands_[cm⁻¹,km/mol]": [[592, 64], [840, 120], [3043, 33], [3132, 24], [3158, 20]], "atoms_Å": "Ge 0.000 0.000 0.000; C 1.305 0.403 -1.408; H 0.815 0.469 -2.379; H 1.784 1.363 -1.193; H 2.074 -0.368 -1.454; C -1.364 1.409 0.058; H -0.885 2.368 0.274; H -2.096 1.201 0.838; H -1.881 1.484 -0.898; C 0.912 -0.106 1.733; H 1.391 0.853 1.950; H 1.676 -0.882 1.718; H 0.201 -0.328 2.529"}}, {"species": "acac", "name": "the neutral radical of the acetylacetonato ligand", "formula": "C5H7O2", "smiles": "CC(=O)C=C(C)[O]", "spin": "doublet", "⟨S²⟩_in_ωB97M-V": 0.77}], "run_times": ["search over shapes, conformers and spins, with the learned potential OrbMol-v2, 3 runs (13 to 27 atoms): 43 to 389 s each on 4 vCPUs (AMD EPYC).", "PBE0-D3(BJ) relaxations and vibrations, in the DFT code (27 atoms): 263 s on 16 vCPUs (AMD EPYC).", "single points in four functionals, with PBE0's charges and bond orders, in the DFT code (27 atoms): 152 s on 16 vCPUs (AMD EPYC).", "PBE0-D3(BJ) relaxations and vibrations, in the DFT code, 2 runs (13 to 14 atoms): 62 to 67 s each on 4 vCPUs (AMD EPYC).", "single points in four functionals, with PBE0's charges and bond orders, in the DFT code, 2 runs (13 to 14 atoms): 60 to 63 s each on 4 vCPUs (AMD EPYC).", "CCSD(T) in a triple-zeta basis, and MP2 in a quadruple-zeta one, in the DFT code (27 atoms): 41 s on one H200.", "CCSD(T) in a triple-zeta basis, and MP2 in a quadruple-zeta one, in the DFT code, 2 runs (13 to 14 atoms): 96 to 330 s each on 16 vCPUs (AMD EPYC).", "PBE0-D3(BJ) single points of the two unrelaxed fragments, in the DFT code (14 atoms): 15 s on 8 vCPUs (AMD EPYC)."]}